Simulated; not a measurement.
{"formula": "Y2MnRu5B2", "space_group": "P4/mbm", "property": "relaxed structure and formation energy", "method": {"name": "r²SCAN", "program": "dft", "known_error": "On magnetic metals in our tests, it missed measured formation enthalpies by 0.08 eV per atom and volumes by 2% on average. Its competing phases and elements may have used any of our builds. Put on one zero, their energies agreed within 0.13 meV per atom in nine of ten, but about one magnetic run in fifty ended in another state."}, "notes": ["A learned potential took the relaxation's first steps, and DFT finished it. No distortion of lower symmetry was looked for, except any that an order of spins or orbitals brings, so the crystal may be unstable against one.", "The hull is built from a list of measured and predicted phases of these elements, in the same method. Most of those were relaxed by a learned potential and then loosely by DFT, which in a few left the potential's cell as it was.", "In our tests the cohesive energies of 22 transition metals missed by 0.4 eV per atom on average, and a compound carries its elements' errors in proportion.", "The states at the Fermi level are averaged over about 0.1 eV.", "A label such as Ru1 counts that element's sites, in the structure's order.", "Our list of phases has no other structure of this formula, so none was compared.", "r²SCAN can give a metal moments that are too large, or that the real one lacks, and can choose the wrong order."], "values": {"formation_energy_eV_per_atom": -0.395, "energy_above_hull_meV_per_atom": 32, "cohesive_energy_eV_per_atom": 5.93, "band_gap_eV": 0.0, "states_at_fermi_level_per_eV_per_atom": 0.64, "unenhanced_sommerfeld_coefficient_mJ_per_K2_per_mol_of_atoms": 1.5, "density_g_per_cm3": 9.01, "volume_Å3_per_atom": 14.01, "magnetic_order": "ferromagnetic", "kind_of_order_is_decided_in_this_method": true, "net_moment_μB_per_formula_unit": 2.25, "dimensions_of_bonding": 3, "is_polar": false, "nearest_neighbours_Å": {"Ru–B": 2.23, "Mn–Ru": 2.67, "Y–B": 2.71}, "neighbours": {"Y": "3 B (1 at 2.71 and 2 at 2.88 Å), 10 Ru (2 at 2.82, 4 at 2.90 and 4 at 2.98 Å) and 2 Y at 3.10 Å", "Mn": "8 Ru at 2.67 Å and 2 Mn at 3.10 Å", "Ru1": "4 B at 2.27 Å, 6 Ru (4 at 2.77 and 2 at 3.10 Å) and 4 Y at 2.82 Å", "Ru2": "2 B at 2.23 Å (88° apart), 2 Mn at 2.67 Å, 6 Ru at 2.77 to 3.10 Å and 4 Y (2 at 2.90 and 2 at 2.98 Å)", "B": "6 Ru (4 at 2.23 and 2 at 2.27 Å) and 3 Y (1 at 2.71 and 2 at 2.88 Å)"}, "shortest_distances_of_other_pairs_Å": {"Y–Mn": 3.51}, "lowest_mixture_of_other_formulas": [{"formula": "YRu2B2", "space_group": "Fddd", "share_of_atoms": 0.5, "formation_energy_eV_per_atom": -0.617, "structure_is_by_analogy": true}, {"formula": "YRu2", "space_group": "P6_3/mmc", "share_of_atoms": 0.3, "formation_energy_eV_per_atom": -0.314, "structure_is_from": "the Materials Project"}, {"formula": "MnRu", "space_group": "Pm-3m", "share_of_atoms": 0.2, "formation_energy_eV_per_atom": -0.122, "structure_is_by_analogy": true}], "energy_above_that_mixture_meV_per_atom": 32}, "structure": {"cell": {"a": 9.509, "c": 3.098}, "sites": [["Y", "4g", 0.1755, 0.6755, 0], ["Mn", "2a", 0, 0, 0], ["Ru", "2c", 0, 0.5, 0.5], ["Ru", "8j", 0.0702, 0.2171, 0.5], ["B", "4g", 0.377, 0.877, 0]], "relaxed_in": "r²SCAN", "before_relaxation": {"source": "a calculated one from the Alexandria database", "space_group": "P4/mbm", "cell": {"a": 9.566, "c": 3.101}, "sites": [["Y", "4g", 0.176, 0.676, 0], ["Mn", "2a", 0, 0, 0], ["Ru", "2c", 0, 0.5, 0.5], ["Ru", "8j", 0.0695, 0.2155, 0.5], ["B", "4g", 0.3772, 0.8772, 0]]}}, "notes_on_the_results": {"notes": ["The formation energy is relative to hcp Y (ferromagnetic in r²SCAN, unlike the real metal; the moments lower that metal by about 40 meV per Y atom), antiferromagnetic δ-Mn (lower in r²SCAN than its usual form), hcp Ru and α-rhombohedral B."]}, "run_times": {"relaxation_and_ground_state": ["The learned potential PET-OMat, first guess at the structure, which DFT may not use (20 atoms): 10 s on 4 vCPUs (AMD EPYC).", "r²SCAN single point (20 atoms, 32 k-points, spin-polarised): 21 s on 4 vCPUs (Intel Xeon).", "r²SCAN single point, 13 runs (spin-polarised): from 12 s (20 atoms, 144 k-points, light settings) to 95 s (40 atoms, 80 k-points, light settings) on 16 vCPUs, summing to 8.8 min.", "r²SCAN relaxation, 4 runs (20 atoms, spin-polarised): from 34 s (144 k-points, 6 steps) to 65 s (324 k-points, 4 steps) on 16 vCPUs (Intel Xeon), summing to 3.3 min.", "r²SCAN single point with band energies (20 atoms, 324 k-points, bands at 108 k-points, spin-polarised): 40 s on 16 vCPUs (Intel Xeon).", "Together these used 3.4 vCPU-hours."]}}